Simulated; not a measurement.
{"formula": "Rb2TlZnCl5", "space_group": "I4/mcm", "property": "refractive index and optical absorption", "method": {"name": "r²SCAN with spin–orbit coupling, by independent particles, with the shift that would give HSE06's gap without the coupling, and without excitons, local fields or phonons", "program": "dft", "known_error": "In our tests it missed 15 measured gaps of compounds of Tl, Pb or Bi by 0.4 eV on average, mostly too low, and eight refractive indices were 4% too high."}, "notes": ["Each transition is smeared by 0.1 eV, which limits how well an onset is placed.", "In our tests on five halides of Tl or Pb, HSE06's gap with the coupling was 0.4 to 1.0 eV narrower than the measured one.", "The remaining notes are on the crystal's structure and ground state.", "Without spin–orbit coupling, the gap in r²SCAN+rVV10 of a halide of Tl or Pb is typically about 10% too narrow.", "With spin–orbit coupling a gap in r²SCAN+rVV10 is usually too narrow, so it needn't be nearer the real one than the gap without."], "structure": {"cell": {"a": 8.634, "c": 13.851}, "sites": [["Rb", "8h", 0.158, 0.658, 0], ["Tl", "4a", 0, 0, 0.25], ["Zn", "4b", 0, 0.5, 0.25], ["Cl", "4c", 0, 0, 0], ["Cl", "16l", 0.1482, 0.6482, 0.3465]], "relaxed_in": "r²SCAN+rVV10", "starting_structure": "a calculated one from the Alexandria database"}, "values": {"refractive_index_at_long_wavelengths": 1.76, "electronic_permittivity": 3.1, "refractive_index_at_589_nm": 1.79, "refractive_index_at_589_nm_by_polarisation": {"across c": 1.78, "along c": 1.82}, "birefringence_at_long_wavelengths": 0.031, "birefringence_at_589_nm": 0.04, "abbe_number": 31, "onset_of_direct_absorption_at_1_per_μm_eV": 4.69, "onset_above_band_gap_eV": 0.0, "onset_of_direct_absorption_at_10_per_μm_eV": 4.84, "direct_absorption_at_589_nm_per_μm": 0, "efficiency_of_an_ideal_solar_cell_0.5_μm_thick_by_direct_absorption_percent": 0.0}, "ground_state": {"method": "r²SCAN+rVV10", "program": "dft", "energy_above_hull_meV_per_atom": 20, "magnetic_order": "none"}, "notes_on_the_results": {"notes": ["Every transition is moved up by 0.63 eV, which without the coupling would make the least direct gap 5.18 eV, as in HSE06. The coupling narrows r²SCAN's least direct gap by 0.49 eV, to 4.06 eV, which the shift makes 4.69 eV. It narrows r²SCAN's band gap by 0.49 eV, and the same change turns the 5.18 eV in HSE06 into 4.69 eV.", "Some polarisation reaches 1 per μm at 4.69 eV, and at 4.90 eV all of them do, a spread of 0.21 eV. By axis, it is first reached at 4.90 eV across c and 4.69 eV along c.", "Up to 12 eV, the mean ε₂, smoothed by 0.1 eV, has peaks of 1.2 at 5.0 eV, 2.5 at 6.0 eV, 2.7 at 7.1 eV and 4.6 at 9.7 eV.", "Without the coupling, by the same functional and shift, absorption would reach 1 per μm at 5.18 eV, which is at its band gap of 5.18 eV; the spread between polarisations would be 0.44 eV; the index at 589 nm would be 1.78; the Abbe number would be 34.1; a film's efficiency would be 0.0%."]}, "run_times": {"this_property": ["r²SCAN single point, 2 runs (18 atoms): 11 s (16 k-points) and 21 s (75 k-points) on 4 vCPUs (Intel Xeon).", "r²SCAN single point with band energies (18 atoms, 16 k-points, bands at 37 k-points): 14 s on 16 vCPUs (Intel Xeon).", "r²SCAN single point with band energies (18 atoms, 16 k-points, bands at 12 k-points): 18 s on 4 vCPUs (Intel Xeon).", "HSE06 single point with band energies (18 atoms, 16 k-points, bands at 2 k-points): 42 s on 16 vCPUs (Intel Xeon).", "r²SCAN+SOC single point with band energies (18 atoms, 16 k-points, with a search for the band edges over many further k-points): 29 s on 16 vCPUs (Intel Xeon).", "r²SCAN+SOC single point with independent-particle optics (18 atoms, 3×3×3 k-mesh, 12×12×12 k-mesh for the optics, 340 bands): 27 min on 16 vCPUs (Intel Xeon).", "r²SCAN single point with independent-particle optics (18 atoms, 3×3×3 k-mesh, 12×12×12 k-mesh for the optics, 170 bands): 97 s on 16 vCPUs (Intel Xeon).", "r²SCAN single point with independent-particle optics (18 atoms, 32 k-points, 170 bands, k·p interpolation between the k-points): 1.9 min on 4 vCPUs (Intel Xeon).", "Together these used 8.2 vCPU-hours."]}}